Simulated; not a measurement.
{"series": "Loss of CO from M(CO)5(N2) as a neutral molecule, in the gas", "what_changes": "the central atom, M", "about": "These values are gathered from the members' own records, and the series may have further members that aren't given here. A pair of members is compared in the methods that have both. The methods disagree on it if two put it in opposite orders, each by more than any stated margin, and it's otherwise too close to tell if one is within that margin. Signs are counted likewise. A percentage is null where the mean size is within the margin. Agreement between methods doesn't show that they're right.", "quantities": [{"quantity": "the reaction's enthalpy at 298 K, in kJ/mol", "methods_and_checks": ["Single points, in Gaussian bases, on PBE0-D3(BJ) structures, with shared vibrational and spin–orbit terms. CCSD(T) is in a triple-zeta basis, with MP2's correction to quadruple zeta. A member may never have been made. The check that follows covers only the members that are marked as within it. On 25 measured binding enthalpies of neutral ligands (mostly CO on transition metals, and amines and ethers on group 13), ωB97M-V is off by a mean of 13 kJ/mol (12%), and misses the marks that were set beforehand."], "members": [{"member": "Cr(CO)5(N2)", "note": "It's within the check.", "ωB97M-V": 152.2, "PBE0-D3(BJ)": 173.0, "r²SCAN-D4": 176.9, "ωB97M(2)": 176.8, "CCSD(T)": 165.9}, {"member": "Mo(CO)5(N2)", "note": "It's within the check.", "ωB97M-V": 149.9, "PBE0-D3(BJ)": 165.3, "r²SCAN-D4": 166.0, "ωB97M(2)": 161.9, "CCSD(T)": 154.4}, {"member": "W(CO)5(N2)", "note": "It's within the check.", "ωB97M-V": 179.1, "PBE0-D3(BJ)": 194.2, "r²SCAN-D4": 195.2, "ωB97M(2)": 190.3, "CCSD(T)": 178.4}], "agreement": {"margin": 4.0, "all methods": {"on_each_member's_sign": {"agree": 3, "disagree": 0}, "on_each_pair's_order": {"agree": 2, "disagree": 0, "too_close_to_tell": 1}}, "PBE0-D3(BJ) against ωB97M-V": {"on_each_member's_sign": {"agree": 3, "disagree": 0}, "on_each_pair's_order": {"agree": 2, "disagree": 0, "too_close_to_tell": 1}, "mean_difference": 17.1, "mean_absolute_difference_as_percent_of_the_mean_size": 10.7, "mean_absolute_difference_in_changes_between_members_as_percent_of_their_mean_size": 19.5}, "r²SCAN-D4 against ωB97M-V": {"on_each_member's_sign": {"agree": 3, "disagree": 0}, "on_each_pair's_order": {"agree": 2, "disagree": 0, "too_close_to_tell": 1}, "mean_difference": 19.0, "mean_absolute_difference_as_percent_of_the_mean_size": 11.8, "mean_absolute_difference_in_changes_between_members_as_percent_of_their_mean_size": 29.5}, "ωB97M(2) against ωB97M-V": {"on_each_member's_sign": {"agree": 3, "disagree": 0}, "on_each_pair's_order": {"agree": 2, "disagree": 0, "too_close_to_tell": 1}, "mean_difference": 15.9, "mean_absolute_difference_as_percent_of_the_mean_size": 9.9, "mean_absolute_difference_in_changes_between_members_as_percent_of_their_mean_size": 45.9}, "CCSD(T) against ωB97M-V": {"on_each_member's_sign": {"agree": 3, "disagree": 0}, "on_each_pair's_order": {"agree": 2, "disagree": 0, "too_close_to_tell": 1}, "mean_difference": 5.83, "mean_absolute_difference_as_percent_of_the_mean_size": 3.9, "mean_absolute_difference_in_changes_between_members_as_percent_of_their_mean_size": 49.3}}}, {"quantity": "the length of the bond that breaks, in Å", "methods_and_checks": ["Relaxed in PBE0-D3(BJ), in the DFT code. On 33 measured gas-phase bond lengths, PBE0-D3(BJ) is off by a mean of 0.009 Å (0.5%), and passes the marks that were set beforehand."], "members": [{"member": "Cr(CO)5(N2)", "PBE0-D3(BJ)": 1.895}, {"member": "Mo(CO)5(N2)", "PBE0-D3(BJ)": 2.049}, {"member": "W(CO)5(N2)", "PBE0-D3(BJ)": 2.045}]}]}